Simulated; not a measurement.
{"formula": "HfZrZn2", "space_group": "P4/mmm", "property": "relaxed structure and formation energy", "method": {"name": "r²SCAN", "program": "dft", "known_error": "On alloys and other crystals with few anions or none in our tests, it missed measured formation enthalpies by 0.05 eV per atom and volumes by 1.5% on average. Its competing phases and elements may have used any of our builds. Put on one zero, their energies agreed within 0.13 meV per atom in nine of ten, but about one magnetic run in fifty ended in another state."}, "notes": ["A learned potential took the relaxation's first steps, and DFT finished it. No distortion of lower symmetry was looked for, except any that an order of spins or orbitals brings, so the crystal may be unstable against one.", "The values with spin–orbit coupling rest on a further run, with no atom moved. All the others leave it out.", "The hull is built from a list of measured and predicted phases of these elements, in the same method. Most of those were relaxed by a learned potential and then loosely by DFT, which in a few left the potential's cell as it was.", "In our tests the cohesive energies of 22 transition metals missed by 0.4 eV per atom on average, and a compound carries its elements' errors in proportion.", "The states at the Fermi level are averaged over about 0.1 eV.", "The formation energy is relative to hcp Hf, ω-Zr (lower in r²SCAN than its usual form) and hcp Zn."], "caution": "Some of these results are doubtful; see the notes after them.", "values": {"formation_energy_eV_per_atom": -0.277, "energy_above_hull_meV_per_atom": 19, "cohesive_energy_eV_per_atom": 4.03, "band_gap_eV": 0.0, "states_at_fermi_level_per_eV_per_atom": 0.2, "unenhanced_sommerfeld_coefficient_mJ_per_K2_per_mol_of_atoms": 0.46, "density_g_per_cm3": 9.24, "volume_Å3_per_atom": 17.99, "magnetic_order": "none", "formation_energy_with_spin_orbit_eV_per_atom": -0.279, "band_gap_with_spin_orbit_eV": 0.0, "states_at_fermi_level_with_spin_orbit_per_eV_per_atom": 0.2, "dimensions_of_bonding": 3, "is_polar": false, "nearest_neighbours_Å": {"Hf–Zn": 2.86, "Zr–Zn": 2.86}, "neighbours": {"Hf": "8 Zn at 2.86 Å, 4 Zr at 3.30 Å and 2 Hf at 3.30 Å", "Zr": "8 Zn at 2.86 Å, 4 Hf at 3.30 Å and 2 Zr at 3.30 Å", "Zn": "4 Hf at 2.86 Å, 4 Zr at 2.86 Å and 6 Zn at 3.30 Å"}, "lowest_mixture_of_other_formulas": [{"formula": "Hf2Zn", "space_group": "I4/mmm", "share_of_atoms": 0.375, "formation_energy_eV_per_atom": -0.202, "structure_is_from": "the Materials Project"}, {"formula": "ZrZn2", "space_group": "Fd-3m", "share_of_atoms": 0.375, "formation_energy_eV_per_atom": -0.374, "structure_is_from": "the Materials Project"}, {"formula": "ZrZn", "space_group": "Pm-3m", "share_of_atoms": 0.25, "formation_energy_eV_per_atom": -0.322, "structure_is_from": "the Materials Project"}], "energy_above_that_mixture_meV_per_atom": 19}, "structure": {"cell": {"a": 4.668, "c": 3.302}, "sites": [["Hf", "1a", 0, 0, 0], ["Zr", "1c", 0.5, 0.5, 0], ["Zn", "2e", 0, 0.5, 0.5]], "relaxed_in": "r²SCAN", "before_relaxation": {"source": "a calculated one from the Alexandria database", "space_group": "P4/mmm", "cell": {"a": 4.706, "c": 3.311}, "sites": [["Hf", "1a", 0, 0, 0], ["Zr", "1c", 0.5, 0.5, 0], ["Zn", "2e", 0, 0.5, 0.5]]}}, "notes_on_the_results": {"notes": ["Another structure of this formula, one from the Materials Project in space group Fm-3m, lies 1 meV per atom below the crystal, which counts as a tie, and has nearly the same volume.", "No lower state came from starting with parallel or opposed spins.", "Its electrons could fill whole bands, but these overlap the next by at least 0.70 eV."]}, "run_times": {"relaxation_and_ground_state": ["The learned potential PET-MAD, first guess at the structure, which DFT may not use (4 atoms): 11 s on 4 vCPUs (Intel Xeon).", "r²SCAN single point, 9 runs: from 4 s (4 atoms, 175 k-points, spin-polarised) to 24 s (8 atoms, 216 k-points, spin-polarised, light settings) on 4 vCPUs, summing to 95 s.", "r²SCAN relaxation (4 atoms, 504 k-points, 4 steps): 6 s on 4 vCPUs (AMD EPYC).", "r²SCAN relaxation (4 atoms, 2,744 k-points, 5 steps): 10 s on 16 vCPUs (AMD EPYC).", "r²SCAN single point with band energies (4 atoms, 588 k-points, bands at 284 k-points): 15 s on 4 vCPUs (Intel Xeon).", "r²SCAN single point with density of states (4 atoms, 1,728 k-points): 12 s on 4 vCPUs (AMD EPYC).", "r²SCAN+SOC single point with density of states (4 atoms, 1,728 k-points): 12 s on 16 vCPUs (AMD EPYC).", "Together these used 15 vCPU-minutes."]}}